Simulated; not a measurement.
{"formula": "In5ICl4", "space_group": "C2/m", "property": "band gap", "method": {"name": "HSE06, without phonons or spin–orbit coupling, but for the values that name the coupling", "program": "dft", "known_error": "In our tests on 31 oxides and halides of Zn, Cd, Ga, In, Ge, Sn or Sb, HSE06's gap was nearly always narrower than the measured one, by 0.55 eV on average."}, "notes": ["The change that spin–orbit coupling makes to the gap is from HSE06 made self-consistent with it.", "Coordinates of k are in the reciprocal axes of the conventional cell."], "caution": "The crystal's structure or ground state is in some doubt; see the notes after the results.", "values": {"band_gap_eV": 1.31, "gap_type": "direct", "valence_top_at": "zone-boundary point k = (0, 0, 0.5)", "conduction_bottom_at": "zone-boundary point k = (0, 0, 0.5)", "least_direct_gap_eV": 1.31, "band_gap_with_spin_orbit_eV": 1.28, "least_direct_gap_with_spin_orbit_eV": 1.28}, "structure": {"cell": {"a": 13.623, "b": 4.485, "c": 11.074, "beta": 115.56}, "sites": [["In", "2a", 0, 0, 0], ["In", "4i", 0.199, 0, 0.8538], ["In", "4i", 0.351, 0, 0.5771], ["I", "2c", 0, 0, 0.5], ["Cl", "4i", 0.222, 0, 0.2512], ["Cl", "4i", 0.4688, 0, 0.1753]], "relaxed_in": "r²SCAN+rVV10", "starting_structure": "a calculated one from the Alexandria database"}, "ground_state": {"method": "r²SCAN+rVV10", "program": "dft", "energy_above_hull_meV_per_atom": 58, "band_gap_eV": 1.04, "band_gap_with_spin_orbit_eV": 1.01, "magnetic_order": "none"}, "notes_on_the_results": {"notes": ["The remaining notes are on the crystal's structure and ground state.", "The crystal's relaxation moved far from the starting structure."]}, "run_times": {"this_property": ["HSE06 single point with band energies, 2 runs (10 atoms): 11 s (16 k-points, bands at 1 k-point) and 22 s (54 k-points, bands at 3 k-points) on 16 vCPUs.", "HSE06+SOC single point with band energies (10 atoms, 16 k-points, bands at 1 k-point): 27 s on 16 vCPUs (AMD EPYC).", "Together these used 16 vCPU-minutes."]}}